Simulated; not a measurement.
{"material": "amorphous SiO₂/largely crystalline HfO₂ with an oxide layer of 75% Ta and 25% Zr", "family": "dipole layers between amorphous silica and largely crystalline hafnia", "design": {"dopant": "Zr", "codopant": "Ta", "share": 75}, "added_cations_1e14_per_cm2": {"Ta": 5.44, "Zr": 1.81}, "method": "Learned potentials made this structure. NEP89 quenched the two films, and PET-MAD relaxed them, and then, with every mass set to 25 u, melted the middle of the stack at 5000 K, held it at 3200 K for 4.5 ps, cooled it to 1400 K in 9 ps and then to 100 K, and relaxed it. r²SCAN at 500 eV (PAW, Γ point, dipole correction) then relaxed it for up to 12 steps, towards 0.12 eV/Å. Atoms tagged 0 stayed where the potentials put them, and those tagged 2 moved as one body. The undoped stacks' and crystalline oxides' values were calculated beforehand in the DFT code, with the same PAW files. A threshold shift is the vacuum step of a blank, which is the same stack with a layer of HfO₂, less this stack's.", "check_against_measurements": "This method missed its check: for six elements, differences between mean shifts were 0.32 V off, where 0.25 was allowed and predicting no change gives 0.44. That supports a large change's direction, and not its size. The other quantities are unchecked. No measured shift was compared for Zr.", "limits": "There is no silicon channel, gate metal or fixed charge, and the layer was put at the interface by hand. The potentials have no explicit long-range electrostatics. PET-MAD's energies favour large dipoles more than r²SCAN's do, so it probably exaggerates differences between layers. The slab's free faces can set its gap. The melt's height is fixed by an assumed volume for each oxide, which the added thickness mostly repeats.", "note": "This is one small glass. Its step scatters from glass to glass by 0.6 to 1.2 V, depending on the layer, so only the mean of many is a prediction. A state's shares are as the DFT code divides it among the atoms, and another division would give other shares.", "zero_of_the_shifts": "The blank only adds HfO₂ to HfO₂, which should shift nothing, yet its vacuum step lies 0.26 ± 0.05 V from that of the stack with no layer, for an unknown cause. So the zero of these shifts is unsure by about that much, and those from the blank were mostly more negative than the measured ones. This layer's mean shift is negative from the blank and positive from the stack with no layer, so the calculation doesn't show which way it moves a threshold.", "threshold_shift_of_all_cells_V": {"mean": -0.092, "standard_error": 0.071, "cells": 126, "mean_from_the_stack_with_no_layer": 0.18}, "r2SCAN": {"vacuum_step_hafnia_less_silica_eV": -1.704, "slab_gap_eV": 3.899, "highest_filled_state_shares": {"O": 0.94, "Si": 0.0, "Hf": 0.05, "Zr": 0.0, "Ta": 0.0}, "lowest_empty_state_shares": {"O": 0.36, "Si": 0.01, "Hf": 0.08, "Zr": 0.01, "Ta": 0.55}, "threshold_shift_V": 0.06, "largest_force_left_eV_per_angstrom": 0.08, "dopants": {"Ta": {"effective_coordination_number": 4.81, "oxygen_bond_angstrom": 1.921, "share_of_its_oxygens_on_Si": 0.24, "share_of_its_oxygens_on_Hf": 0.48}, "Zr": {"effective_coordination_number": 4.69, "oxygen_bond_angstrom": 2.051, "share_of_its_oxygens_on_Si": 0.27, "share_of_its_oxygens_on_Hf": 0.45}}, "Si_O_Si_bridges": 43, "oxygens_on_one_Si": 10, "O_O_bonds": 0}, "structure_from_the_learned_potentials": {"cell_angstrom": [10.5, 10.5, 29.0], "elements": "O Si Si O O Si Si O O Si O O Si O O O O O Si O O O O O O O O O Si O O Si O O O Si Si O O O Si O O O Si O O Si O O Si Si Si O Si O O O O Si O O Si Si Si O Si Si O O O O O O Hf O Hf Hf O O O O Hf Hf O Hf O O O O O O Hf Hf O O Hf Hf O O Hf O O Hf Hf O O O O Hf Hf O O Hf O O Hf O O O O O Hf O O Hf O Hf O Hf O O O O Hf O O O Hf O O O O Hf O Zr O O Ta O O O O Ta Ta O O O O O O Ta Zr O O Ta O Ta O O O", "tags": "011101000001011010001111010101010000000011110111101000111001010111011001112211222121221112221211221122122221111211211122121212111222221211221121111111111111111111111111111", "positions_angstrom": [[0.079, 10.281, 7.381], [5.948, 2.37, 10.754], [7.126, 5.792, 10.542], [0.877, 3.458, 9.516], [1.404, 2.57, 7.178], [6.673, 3.433, 8.788], [5.028, 10.358, 6.746], [2.867, 2.865, 5.067], [10.083, 4.404, 7.401], [9.795, 4.608, 5.79], [2.537, 8.238, 8.15], [5.98, 3.234, 12.198], [1.362, 2.436, 5.556], [6.494, 9.423, 10.541], [3.223, 1.769, 12.972], [9.0, 10.304, 5.222], [7.892, 7.184, 10.367], [5.268, 10.115, 8.325], [1.043, 3.939, 7.977], [8.203, 4.44, 5.438], [8.705, 9.255, 9.097], [2.729, 7.327, 16.643], [9.358, 4.059, 13.718], [1.002, 9.126, 9.786], [4.459, 1.349, 6.442], [2.019, 1.082, 9.821], [0.972, 0.906, 5.166], [3.684, 9.717, 10.464], [0.024, 10.211, 5.744], [0.957, 5.105, 12.275], [4.045, 9.175, 6.213], [1.604, 1.904, 13.152], [6.815, 3.069, 7.222], [0.403, 8.743, 5.223], [2.076, 5.134, 7.583], [9.358, 0.05, 8.434], [3.682, 5.298, 7.804], [0.218, 3.483, 5.029], [10.279, 6.094, 5.34], [7.656, 1.917, 5.103], [4.319, 6.48, 10.462], [8.919, 9.254, 11.728], [5.654, 5.975, 11.224], [1.346, 3.25, 14.037], [0.621, 7.326, 5.963], [3.87, 5.373, 9.386], [5.322, 1.073, 11.414], [5.078, 9.324, 9.741], [4.848, 7.726, 9.574], [2.228, 7.192, 5.752], [2.13, 10.111, 10.486], [4.264, 2.882, 5.914], [7.805, 0.562, 5.968], [8.265, 0.832, 7.513], [0.698, 1.966, 10.161], [7.405, 2.476, 9.956], [7.047, 4.99, 9.115], [6.435, 10.212, 5.963], [4.238, 3.925, 7.171], [1.441, 6.465, 11.522], [4.31, 6.599, 7.051], [1.022, 6.578, 9.929], [3.308, 7.849, 6.761], [0.457, 4.569, 13.748], [1.124, 7.805, 8.842], [9.932, 1.12, 9.561], [7.058, 3.302, 5.651], [7.992, 8.798, 10.488], [3.079, 6.674, 11.498], [5.545, 3.432, 5.034], [0.199, 7.421, 7.547], [0.682, 2.134, 11.796], [9.79, 7.33, 20.371], [4.498, 3.958, 16.66], [4.177, 3.808, 22.445], [0.295, 3.811, 23.92], [6.103, 9.118, 19.901], [0.803, 6.69, 16.625], [5.592, 5.563, 21.962], [3.063, 5.558, 22.157], [2.737, 0.307, 23.968], [0.721, 8.573, 15.249], [6.84, 2.058, 23.546], [0.708, 5.288, 19.787], [8.314, 5.559, 22.157], [6.841, 9.057, 23.546], [6.946, 2.26, 18.141], [2.635, 8.784, 18.753], [7.139, 7.346, 20.235], [7.986, 7.307, 23.969], [5.546, 3.811, 23.917], [5.59, 2.061, 21.96], [3.358, 4.011, 18.337], [1.592, 9.056, 23.547], [9.836, 0.032, 17.065], [9.699, 3.812, 20.346], [1.591, 5.557, 23.548], [4.178, 7.309, 22.446], [7.746, 9.088, 18.482], [7.194, 5.867, 18.274], [1.591, 2.058, 23.545], [0.296, 0.311, 23.919], [7.153, 0.42, 16.427], [9.428, 3.808, 22.445], [9.428, 7.31, 22.446], [0.295, 7.313, 23.922], [0.341, 2.062, 21.962], [9.127, 10.031, 14.376], [9.555, 0.356, 20.17], [8.667, 7.325, 18.709], [5.886, 5.731, 19.937], [3.064, 9.057, 22.157], [5.498, 7.086, 16.803], [8.306, 3.956, 18.483], [7.987, 0.307, 23.968], [1.732, 3.467, 19.602], [8.285, 0.564, 18.329], [4.411, 3.834, 20.238], [2.736, 7.305, 23.97], [3.063, 2.06, 22.156], [8.767, 6.926, 16.559], [8.313, 9.059, 22.157], [3.302, 0.183, 18.559], [2.737, 3.808, 23.971], [1.807, 6.91, 20.19], [9.427, 0.309, 22.444], [4.438, 0.331, 20.326], [5.69, 2.137, 19.865], [4.948, 9.312, 18.161], [4.176, 0.309, 22.444], [5.545, 0.313, 23.918], [0.342, 5.563, 21.963], [8.313, 2.06, 22.156], [5.545, 7.312, 23.921], [0.95, 8.631, 19.886], [0.342, 9.062, 21.961], [9.769, 5.451, 18.359], [9.53, 2.308, 18.289], [6.842, 5.557, 23.547], [5.592, 9.062, 21.962], [4.637, 7.531, 20.124], [6.955, 3.922, 19.992], [7.987, 3.807, 23.97], [0.299, 1.959, 19.871], [0.57, 5.615, 14.966], [5.882, 2.644, 16.356], [7.049, 8.066, 15.067], [7.923, 4.915, 11.647], [7.531, 4.161, 13.339], [0.712, 7.583, 12.417], [1.752, 5.274, 17.847], [4.278, 2.019, 18.302], [4.634, 1.536, 15.184], [3.992, 7.554, 17.978], [7.074, 6.264, 16.171], [0.908, 0.735, 14.141], [6.876, 5.553, 14.311], [7.424, 4.241, 16.498], [1.58, 10.16, 12.003], [6.134, 0.003, 13.625], [5.199, 3.063, 9.474], [7.358, 9.847, 14.907], [0.018, 9.31, 12.92], [0.116, 8.045, 18.104], [6.703, 2.667, 14.357], [0.684, 10.321, 15.856], [2.206, 0.275, 16.791], [5.131, 1.624, 13.376], [6.931, 0.505, 19.943], [1.641, 0.431, 19.648], [4.329, 5.728, 18.593]]}, "structure_after_r2SCAN": {"cell_angstrom": [10.5, 10.5, 29.0], "elements": "O Si Si O O Si Si O O Si O O Si O O O O O Si O O O O O O O O O Si O O Si O O O Si Si O O O Si O O O Si O O Si O O Si Si Si O Si O O O O Si O O Si Si Si O Si Si O O O O O O Hf O Hf Hf O O O O Hf Hf O Hf O O O O O O Hf Hf O O Hf Hf O O Hf O O Hf Hf O O O O Hf Hf O O Hf O O Hf O O O O O Hf O O Hf O Hf O Hf O O O O Hf O O O Hf O O O O Hf O Zr O O Ta O O O O Ta Ta O O O O O O Ta Zr O O Ta O Ta O O O", "tags": "011101000001011010001111010101010000000011110111101000111001010111011001112211222121221112221211221122122221111211211122121212111222221211221121111111111111111111111111111", "positions_angstrom": [[0.079, 10.281, 7.381], [5.944, 2.381, 10.687], [7.164, 5.79, 10.496], [0.877, 3.459, 9.511], [1.404, 2.57, 7.178], [6.688, 3.456, 8.767], [5.028, 10.358, 6.746], [2.867, 2.865, 5.067], [10.083, 4.404, 7.401], [9.795, 4.608, 5.79], [2.537, 8.238, 8.15], [6.009, 3.249, 12.122], [1.362, 2.436, 5.556], [6.494, 9.421, 10.546], [3.243, 1.832, 12.881], [9.0, 10.304, 5.222], [7.912, 7.188, 10.334], [5.268, 10.115, 8.325], [1.043, 3.939, 7.977], [8.203, 4.44, 5.438], [8.703, 9.261, 9.096], [2.775, 7.492, 16.477], [9.398, 4.102, 13.678], [0.987, 9.119, 9.776], [4.459, 1.349, 6.442], [2.019, 1.071, 9.781], [0.972, 0.906, 5.166], [3.678, 9.689, 10.442], [0.024, 10.211, 5.744], [1.005, 5.085, 12.209], [4.045, 9.175, 6.213], [1.64, 1.955, 13.097], [6.815, 3.069, 7.222], [0.403, 8.743, 5.223], [2.076, 5.134, 7.583], [9.358, 0.05, 8.434], [3.682, 5.298, 7.804], [0.218, 3.483, 5.029], [10.279, 6.094, 5.34], [7.656, 1.917, 5.103], [4.355, 6.474, 10.45], [8.904, 9.232, 11.737], [5.695, 5.95, 11.192], [1.374, 3.279, 14.011], [0.621, 7.326, 5.963], [3.88, 5.374, 9.382], [5.275, 1.099, 11.321], [5.085, 9.32, 9.736], [4.874, 7.72, 9.562], [2.228, 7.192, 5.752], [2.133, 10.103, 10.452], [4.264, 2.882, 5.914], [7.805, 0.562, 5.968], [8.265, 0.832, 7.513], [0.707, 1.962, 10.132], [7.405, 2.466, 9.906], [7.076, 5.01, 9.061], [6.435, 10.212, 5.963], [4.238, 3.925, 7.171], [1.486, 6.456, 11.486], [4.31, 6.599, 7.051], [1.066, 6.561, 9.899], [3.308, 7.849, 6.761], [0.495, 4.593, 13.684], [1.128, 7.8, 8.833], [9.929, 1.118, 9.561], [7.058, 3.302, 5.651], [7.991, 8.797, 10.482], [3.12, 6.671, 11.491], [5.545, 3.432, 5.034], [0.199, 7.421, 7.547], [0.696, 2.143, 11.763], [9.846, 7.515, 20.166], [4.532, 4.139, 16.461], [4.238, 3.992, 22.248], [0.356, 3.995, 23.722], [6.172, 9.276, 19.713], [0.854, 6.833, 16.451], [5.653, 5.747, 21.765], [3.124, 5.742, 21.96], [2.798, 0.491, 23.77], [0.741, 8.62, 15.08], [6.902, 2.242, 23.348], [0.766, 5.462, 19.598], [8.375, 5.743, 21.96], [6.902, 9.241, 23.348], [7.023, 2.417, 17.976], [2.703, 8.958, 18.6], [7.201, 7.499, 20.049], [8.047, 7.491, 23.772], [5.607, 3.995, 23.72], [5.651, 2.245, 21.762], [3.412, 4.182, 18.145], [1.653, 9.24, 23.349], [9.906, 0.186, 16.959], [9.765, 3.997, 20.147], [1.652, 5.741, 23.35], [4.239, 7.493, 22.249], [7.814, 9.253, 18.314], [7.248, 6.033, 18.081], [1.652, 2.242, 23.348], [0.357, 0.495, 23.721], [7.205, 0.524, 16.299], [9.49, 3.992, 22.248], [9.489, 7.494, 22.248], [0.356, 7.497, 23.724], [0.402, 2.246, 21.764], [9.21, 10.138, 14.328], [9.618, 0.535, 19.994], [8.719, 7.492, 18.507], [5.955, 5.886, 19.744], [3.125, 9.241, 21.96], [5.533, 7.229, 16.64], [8.372, 4.116, 18.27], [8.048, 0.491, 23.77], [1.795, 3.622, 19.405], [8.345, 0.736, 18.175], [4.473, 3.987, 20.038], [2.797, 7.489, 23.772], [3.124, 2.244, 21.959], [8.806, 7.066, 16.359], [8.374, 9.243, 21.96], [3.374, 0.341, 18.371], [2.798, 3.992, 23.773], [1.858, 7.087, 19.996], [9.488, 0.493, 22.247], [4.491, 0.525, 20.132], [5.758, 2.3, 19.677], [5.008, 9.474, 17.976], [4.238, 0.493, 22.247], [5.606, 0.497, 23.721], [0.403, 5.747, 21.765], [8.374, 2.244, 21.958], [5.606, 7.496, 23.723], [1.006, 8.814, 19.691], [0.403, 9.246, 21.764], [9.84, 5.626, 18.148], [9.602, 2.479, 18.103], [6.903, 5.741, 23.349], [5.653, 9.246, 21.765], [4.703, 7.705, 19.932], [7.026, 4.095, 19.795], [8.048, 3.991, 23.772], [0.369, 2.137, 19.678], [0.635, 5.674, 14.861], [5.868, 2.764, 16.237], [7.07, 8.192, 14.913], [7.991, 4.891, 11.558], [7.577, 4.209, 13.271], [0.737, 7.568, 12.364], [1.827, 5.439, 17.686], [4.38, 2.174, 18.074], [4.663, 1.601, 15.098], [4.038, 7.71, 17.812], [7.107, 6.409, 15.988], [0.962, 0.784, 14.069], [6.912, 5.668, 14.134], [7.474, 4.382, 16.322], [1.603, 10.161, 11.972], [6.215, 0.112, 13.493], [5.206, 3.115, 9.437], [7.42, 9.966, 14.785], [0.054, 9.297, 12.871], [0.183, 8.221, 17.898], [6.713, 2.741, 14.273], [0.726, 10.371, 15.747], [2.269, 0.356, 16.62], [5.159, 1.692, 13.28], [6.99, 0.662, 19.782], [1.701, 0.61, 19.442], [4.373, 5.887, 18.435]]}, "run_times": ["melt and quench of 2 cells with the learned potential PET-MAD, 64 runs (171 atoms): 2,105 to 7,622 s each on 4 vCPUs (AMD EPYC, Intel Xeon).", "r²SCAN relaxation, 127 runs (171 atoms): 131 to 678 s each on 16 vCPUs (AMD EPYC, Intel Xeon).", "HSE06 single point, 4 runs (171 atoms): 549 to 724 s each on 16 vCPUs (AMD EPYC)."]}